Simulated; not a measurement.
{"formula": "Fr2LiYbCl6", "space_group": "Fm-3m", "property": "band gap", "method": {"name": "HSE06, without phonons or spin–orbit coupling", "program": "dft", "known_error": "We have no test on such magnets, and in our tests on 44 magnetic insulators of 3d metals HSE06 missed the measured gap by 0.7 eV on average."}, "notes": ["The least direct gap is taken within one spin.", "HSE06 with spin–orbit coupling isn't set up here for magnets.", "Spin–orbit coupling, which is left out, splits a partly filled f shell, and may change this gap markedly.", "The remaining notes are on the crystal's structure and ground state.", "Nearly all the compounds of Fr from which the hull is built are copies of like elements' compounds, so a missing competing phase is likelier than usual.", "r²SCAN binds trivalent Yb too weakly, by about 0.6 eV for each Yb atom beyond its usual error, and divalent YbCl₂ by 0.4, in our tests against measurement. It also puts Yb's filled 4f levels too high, which narrows the gap of a compound of divalent Yb or closes it.", "r²SCAN+rVV10 can choose the wrong magnetic order, or give one to a crystal that really has none."], "caution": "The crystal's structure or ground state is in some doubt; see the notes after the results.", "values": {"band_gap_eV": 3.47, "gap_type": "indirect", "valence_top_at": "Γ", "conduction_bottom_at": "L", "least_direct_gap_eV": 3.5, "least_direct_gap_at": "X", "band_gap_with_spin_orbit_eV": null}, "structure": {"cell": {"a": 10.408}, "sites": [["Fr", "8c", 0.25, 0.25, 0.25], ["Li", "4a", 0, 0, 0], ["Yb", "4b", 0.5, 0.5, 0.5], ["Cl", "24e", 0.2505, 0, 0]], "relaxed_in": "r²SCAN+rVV10", "starting_structure": "a guess, made by putting other elements into another crystal's structure, with its cell estimated from like compounds, by learned potentials and a fit to DFT's volumes"}, "ground_state": {"method": "r²SCAN+rVV10", "program": "dft", "energy_above_hull_meV_per_atom": 0, "band_gap_eV": 0.54, "band_gap_with_spin_orbit_eV": 0.47, "magnetic_order": "ferromagnetic", "kind_of_order_is_decided_in_this_method": false}, "notes_on_the_results": {"notes": ["Both edges belong to the minority spin.", "The remaining notes are on the crystal's structure and ground state.", "The magnetic order is undecided, since the states that were compared may fill their orbitals differently.", "A distortion to a lower symmetry strains the crystal by up to 0.5%, which is averaged out in the structure that is given."]}, "run_times": {"this_property": ["HSE06 single point with band energies (10 atoms, 3×3×3 k-mesh, bands at 4 k-points, spin-polarised): 5.2 min on 16 vCPUs (Intel Xeon)."]}}